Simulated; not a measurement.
{"formula": "Sr5Al3F19", "space_group": "I4/m", "property": "lattice thermal conductivity", "of": {"temperature_K": 300}, "method": {"name": "harmonic phonons by finite displacements in r²SCAN", "program": "Our DFT code for the forces and phonopy 4.13 for the interpolation, with our own scripts for the force constants and sums", "known_error": "In our tests of r²SCAN, 11 of 136 crystals with a measured structure had an imaginary mode, and in 7 crystals whose lowest mode was at 20i to 73i cm⁻¹, VASP's lay within 9 cm⁻¹ of it."}, "notes": ["Wavevectors q are in the reciprocal axes of the conventional cell.", "The remaining notes are on the crystal's structure and ground state.", "The gap of a halide in r²SCAN is typically 25 to 35% too narrow, by our tests."], "caution": "Some of these results are doubtful; see the notes after them.", "values": {"conductivity_W_per_m_K": null}, "structure": {"cell": {"a": 14.052, "c": 7.151}, "sites": [["Sr", "4d", 0, 0.5, 0.25], ["Sr", "8h", 0.0544, 0.2178, 0], ["Sr", "8h", 0.2535, 0.4239, 0], ["Al", "4e", 0, 0, 0.2523], ["Al", "8h", 0.1788, 0.6593, 0], ["F", "2a", 0, 0, 0], ["F", "2b", 0, 0, 0.5], ["F", "8h", 0.0728, 0.3831, 0], ["F", "8h", 0.1151, 0.5476, 0], ["F", "8h", 0.2327, 0.2457, 0], ["F", "16i", 0.047, 0.8818, 0.2406], ["F", "16i", 0.0949, 0.7009, 0.1748], ["F", "16i", 0.1051, 0.2441, 0.3276]], "relaxed_in": "r²SCAN", "starting_structure": "a calculated one from the Materials Project"}, "ground_state": {"method": "r²SCAN", "program": "our DFT code", "energy_above_hull_meV_per_atom": 12, "magnetic_order": "none"}, "notes_on_the_results": {"notes": ["No conductivity was calculated, since the Boltzmann equation needs every phonon to be real.", "There are imaginary modes at 4 of the 4 wavevectors that were calculated. The lowest calculated mode is 70i cm⁻¹ at q = (1/2, 1/2, 0). It has 96% of its kinetic energy on F. F moves furthest. So the crystal would distort at 0 K, unless zero-point motion prevents it. Heat can make such a structure stable, which harmonic phonons can't show."]}, "run_times": {"this_property": ["Our DFT code, r²SCAN single point, 206 runs: from 16 s (54 atoms, 24 k-points) to 2.4 min (108 atoms, 12 k-points) on 16 vCPUs, summing to 3.9 h.", "Our DFT code, r²SCAN DFPT permittivity and Born charges with their ground state (54 atoms, 24 k-points, further k-points of its own for the field's response): 35 s on 16 vCPUs (Intel Xeon).", "phonopy, phonon spectrum and thermal properties from given force constants (54 atoms): 32 s on 4 vCPUs (AMD EPYC).", "phonopy, phonon density of states from given force constants (54 atoms): 13 s on 4 vCPUs (AMD EPYC).", "Together these used 62 vCPU-hours."]}}